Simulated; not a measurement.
{"formula": "Zr2TaAu", "space_group": "Pmmm", "property": "plasma frequency and Fermi velocity", "method": {"name": "r²SCAN", "program": "The DFT code and BoltzTraP2 26.3.1", "known_error": "In our tests on 28 metals, its plasma frequencies missed the measured ones by 13% in the median and were mostly too high, most of all in the magnets Fe and FeSn, at 1.7 and 2.6 times the measured."}, "notes": ["BoltzTraP2 interpolated the bands from 416 irreducible k-points. The sums over the Fermi surface are at 300 K, without spin–orbit coupling. The plasma frequency is Drude's, unscreened. All electrons are taken to have one mean free path λ, which isn't calculated. Correlations that make electrons heavier are left out."], "structure": {"cell": {"a": 3.243, "b": 3.561, "c": 6.95}, "sites": [["Zr", "2q", 0, 0, 0.2467], ["Ta", "1f", 0.5, 0.5, 0], ["Au", "1h", 0.5, 0.5, 0.5]], "relaxed_in": "r²SCAN", "starting_structure": "a calculated one from the Alexandria database"}, "values": {"plasma_frequency_eV": 4.82, "rms_fermi_velocity_1e5_m_per_s": 4.67, "resistivity_times_mean_free_path_1e-16_ohm_m2": 10.4, "lowest_plasma_frequency_eV": 4.26, "highest_plasma_frequency_eV": 5.64, "resistivity_times_mean_free_path_along_best_axis_1e-16_ohm_m2": 7.46, "resistivity_times_mean_free_path_along_worst_axis_1e-16_ohm_m2": 13.5}, "ground_state": {"method": "r²SCAN", "program": "dft", "energy_above_hull_meV_per_atom": 87, "magnetic_order": "none"}, "notes_on_the_results": {"notes": ["The plasma frequency is 5.64 eV along a, 4.44 along b and 4.26 along c, with a root mean square of 4.82. On their own k-mesh, these sums have 0.82 states per eV and atom at the Fermi level.", "The resistivity times λ is 7.46 × 10⁻¹⁶ Ω m² along a, 12.5 along b and 13.5 along c, with a harmonic mean of 10.4."]}, "run_times": {"this_property": ["r²SCAN single point with band energies, 3 runs (4 atoms, 512 k-points): from 13 s (bands at 165 k-points) to 15 s (bands at 320 k-points) on 4 vCPUs (AMD EPYC), summing to 42 s.", "BoltzTraP2, band interpolation and Boltzmann transport, 2 runs (4 atoms, 5 bands): 4 s (165 irreducible k-points) and 5 s (416 irreducible k-points) on 4 vCPUs (Intel Xeon).", "Together these used 3.4 vCPU-minutes."]}}